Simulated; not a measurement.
{"formula": "Cs3Ce3PuSe8", "space_group": "R-3m", "property": "Bader charges", "method": {"name": "r²SCAN+rVV10, with Bader's analysis of the density", "program": "our DFT code", "known_error": "In our tests on over 100 crystals, our DFT code's and VASP's mean charges of an element differed by 0.01 e in the median, and by about 0.3 e at most, in perchlorates, where our DFT code's match a calculation with all the electrons."}, "notes": ["A Bader charge is not an oxidation state: in a salt it's usually smaller, and in an alloy it also counts how the atoms share the space.", "Our own script averages the atoms' charges, and gives any maximum of the density on a bond between two like atoms of a non-metal or metalloid to those atoms.", "Electrons between the atoms, as in an electride, count as an atom's unless the density has a maximum there.", "The values leave out spin–orbit coupling.", "The remaining notes are on the crystal's structure and ground state.", "r²SCAN leaves the 4f electron of trivalent Ce at the Fermi level, which can make an insulator a metal. A partly filled 4f shell has several states in r²SCAN, and a calculation can end in one that is up to 0.1 eV per atom above the lowest.", "A partly filled 5f shell has several states in r²SCAN, and a calculation can end in one that is up to 0.1 eV per atom above the lowest, with another gap and another ranking of the magnetic orders.", "r²SCAN+rVV10 can give a metal moments that are too large, or that the real one lacks, and can choose the wrong order."], "caution": "The crystal's structure or ground state is in some doubt; see the notes after the results.", "structure": {"cell": {"a": 8.625, "c": 25.171}, "sites": [["Cs", "9d", 0.5, 0, 0.5], ["Ce", "9e", 0.5, 0, 0], ["Pu", "3a", 0, 0, 0], ["Se", "6c", 0, 0, 0.2703], ["Se", "18h", 0.1661, 0.8339, 0.0616]], "relaxed_in": "r²SCAN+rVV10", "starting_structure": "a calculated one from the Alexandria database"}, "values": {"mean_charges_e": {"Cs": 0.79, "Ce": 1.85, "Pu": 1.79, "Se": -1.21}, "mean_basin_volumes_Å3": {"Cs": 39.0, "Ce": 20.9, "Pu": 21.6, "Se": 39.4}}, "ground_state": {"method": "r²SCAN+rVV10", "program": "our DFT code", "energy_above_hull_meV_per_atom": 13, "magnetic_order": "ferromagnetic", "kind_of_order_is_decided_in_this_method": false}, "notes_on_the_results": {"notes": ["The basins leave out 4% of the cell, where the density is under 0.001 electrons per bohr³.", "The remaining notes are on the crystal's structure and ground state.", "The ground state's moments on plutonium are the spins alone, without the orbital moments that spin–orbit coupling brings. The real moments on plutonium, and their order, may be quite different, or they may vanish.", "The magnetic order is undecided, since the lowest states are too close to rank with confidence.", "The ground state's Fermi level lies less than 0.1 eV below a gap of about 0.5 eV, with 1 hole between them for every 15 atoms. r²SCAN puts the filled 5f levels of plutonium too high and the empty ones too low, which can close a gap, and then makes its magnetic order unreliable."]}, "run_times": {"this_property": ["Our DFT code, r²SCAN+rVV10 single point with Bader charges (15 atoms, 160 k-points, spin-polarised): 8.2 min on 16 vCPUs (Intel Xeon)."]}}